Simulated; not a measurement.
{"formula": "SrV2O5", "space_group": "Pmmn", "property": "band gap", "method": {"name": "HSE06, without phonons or spin–orbit coupling", "program": "dft", "known_error": "In our tests on seven magnetic oxides of Ti or V, HSE06's gap was 0.9 to 2.2 eV wider than the measured one."}, "notes": ["HSE06's band edges were sought on its k-mesh, at points where the ground state's bands lie at or near their edges, and where its own levels pointed to a narrower gap. So a place that symmetry doesn't fix is usually taken from those bands, and is only rough.", "Excitations within a partly filled d shell can absorb light far below this gap.", "Coordinates of k are in the reciprocal axes of the conventional cell.", "The remaining notes are on the crystal's structure and ground state.", "r²SCAN+U can choose the wrong magnetic order, or give one to a crystal that really has none.", "A U can give moments to a compound with one d electron that really has none, as it does the metal SrVO₃, and VO₂, whose ions really pair."], "values": {"band_gap_eV": 3.29, "gap_type": "indirect", "valence_top_at": "near k = (0.48, 0.44, 0.03)", "conduction_bottom_at": "near k = (0.35, 0.01, 0.02)", "least_direct_gap_eV": 3.33, "least_direct_gap_at": "near k = (0.38, 0, 0)", "sizes_of_the_largest_moments_within_atomic_spheres_μB": {"V": 0.71}}, "structure": {"origin_choice": 2, "cell": {"a": 3.707, "b": 11.215, "c": 5.133}, "sites": [["Sr", "2a", 0.25, 0.25, 0.1326], ["V", "4e", 0.25, 0.5954, 0.3931], ["O", "2b", 0.25, 0.75, 0.5469], ["O", "4e", 0.25, 0.0738, 0.4842], ["O", "4e", 0.25, 0.617, 0.0755]], "relaxed_in": "r²SCAN+U (U = 1 eV on V)", "starting_structure": "a calculated one from the Open Quantum Materials Database"}, "ground_state": {"method": "r²SCAN+U", "program": "dft", "energy_above_hull_meV_per_atom": 0, "band_gap_eV": 1.69, "magnetic_order": "antiferromagnetic"}, "run_times": {"this_property": ["HSE06 single point with band energies (16 atoms, 32 k-points, bands at 5 k-points, spin-polarised): 98 s on 16 vCPUs (AMD EPYC)."]}}